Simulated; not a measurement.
{"formula": "Ca3Si2O7", "space_group": "Ima2", "property": "surface energy and band edges", "of": {"face": "(1 0 1)", "terminations": ["Ca, with O at 0.15 Å beneath it as cut", "SiO2, with Ca at 0.32 Å beneath it as cut"]}, "method": {"name": "r²SCAN on a slab", "program": "dft"}, "notes": ["The cut breaks 17.5 Ca–O (2.25 to 2.63 Å) and 1.6 Si–O (1.71 Å) bonds per nm², for the two new faces together.", "The slab's two sides differ, so its energy and stress are their means, and any pair of numbers is in the order of the terminations.", "The slab is bare and stoichiometric. A learned potential (PET-OMat) chose its cut.", "The remaining notes are on the crystal's structure and ground state.", "The gap in r²SCAN is typically 20 to 30% too narrow, by our tests."], "caution": "Some of these results are doubtful; see the notes after them.", "values": {"mean_surface_energy_J_per_m2": null, "ionisation_energy_eV": null, "electron_affinity_eV": null}, "structure": {"cell": {"a": 21.97, "b": 5.084, "c": 11.436}, "sites": [["Ca", "4a", 0, 0, 0], ["Ca", "4b", 0.25, 0.0011, 0.2984], ["Ca", "8c", 0.1043, 0.5031, 0.23], ["Ca", "8c", 0.1682, 0.5032, 0.5231], ["Si", "4a", 0, 0, 0.2527], ["Si", "4b", 0.25, 0.5728, 0.1092], ["Si", "8c", 0.1004, 0.0588, 0.4204], ["O", "4b", 0.25, 0.2473, 0.6095], ["O", "4b", 0.25, 0.7078, 0.9779], ["O", "8c", 0.041, 0.1878, 0.3429], ["O", "8c", 0.0419, 0.6788, 0.6716], ["O", "8c", 0.0917, 0.1931, 0.5476], ["O", "8c", 0.0962, 0.7426, 0.4156], ["O", "8c", 0.1589, 0.1983, 0.3584], ["O", "8c", 0.1912, 0.7032, 0.176]], "relaxed_in": "r²SCAN", "starting_structure": "a measured one from the Crystallography Open Database", "slab": {"atoms": 144, "thickness_A": 30.4, "surface_cell": {"a": 5.08, "b": 12.64, "gamma": 78.4}}}, "ground_state": {"method": "r²SCAN", "program": "dft", "energy_above_hull_meV_per_atom": 1, "magnetic_order": "none"}, "notes_on_the_results": {"notes": ["As cut, the slab has an electric field inside, from a polar cut or from charge that passes between its sides, and it wasn't relaxed. Another termination of this face needn't have one. Such a field tilts a slab's levels, and makes its energy depend on its thickness. So its figures are unreliable, and none is given as a value."], "on_the_method": {"known_error": "None applies, since it gives no value."}}, "run_times": {"this_property": ["The learned potential PET-OMat, first guess at the structure, which DFT may not use (48 atoms): 8 s on 4 vCPUs (Intel Xeon).", "The learned potential PET-OMat, screening and relaxations of candidate slabs, 6 runs: from 2.2 min (at most 128 atoms, 1 face) to 9.0 min (at most 200 atoms, 8 faces) on 16 vCPUs (Intel Xeon), summing to 25 min.", "r²SCAN single point, 21 runs: from 26 s (48 atoms, 28 k-points) to 16 min (144 atoms, 55 k-points, cell with vacuum) on 16 vCPUs, summing to 97 min.", "r²SCAN single point (240 atoms, 20 k-points, cell with vacuum): 12 min on 32 vCPUs (AMD EPYC).", "r²SCAN single point, 3 runs (48 atoms): from 55 s (16 k-points) to 85 s (24 k-points) on 4 vCPUs (AMD EPYC), summing to 3.5 min.", "r²SCAN relaxation in a fixed cell, 2 runs (4 k-points, cell with vacuum, 11 steps): 1.7 min (96 atoms) and 4.5 min (192 atoms) on 16 vCPUs (AMD EPYC).", "r²SCAN single point with band energies (192 atoms, 4 k-points, bands at 14 k-points, cell with vacuum): 6.8 min on 16 vCPUs (AMD EPYC).", "r²SCAN single point with band energies (48 atoms, 15 k-points, bands at 1 k-point): 45 s on 4 vCPUs (AMD EPYC).", "HSE06 single point with band energies (48 atoms, 15 k-points, bands at 2 k-points): 95 s on 16 vCPUs (Intel Xeon).", "HSE06 single point (96 atoms, 4 k-points, cell with vacuum): 46 min on 32 vCPUs (AMD EPYC).", "Together these used 68 vCPU-hours.", "These runs were for 7 cuts of its faces together."]}}